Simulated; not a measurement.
{"formula": "CrV2Te4", "space_group": "C2/m", "property": "electric field gradients and quadrupole couplings", "method": {"name": "r²SCAN", "program": "dft", "known_error": "In our tests on 74 crystals, none a known magnet or with a U, 83 quadrupole couplings lay typically 10% from the measured ones, but small ones can be far off, and in four salts with nearly degenerate d orbitals Fe's Mössbauer splittings were mostly 1.6 to 3 times too large."}, "notes": ["The gradients are for atoms at rest. Vzz is the tensor's principal value of largest size. A coupling is the size of eQVzz/h, for the isotope's tabulated quadrupole moment Q (Stone, IAEA, INDC(NDS)-0833, 2021). A site's number counts its element's sites in the structure's order.", "Spin–orbit coupling is left out, which can move the gradients at and beside Te. In our tests it moved some heavy elements' by next to nothing, and Bi's in Bi₂Se₃ by over half.", "The gradients are those of the magnetic state, whose order, uneven filling of the orbitals or slight distortion can give a site a gradient or an asymmetry that the structure's symmetry forbids. Where it makes a site's atoms differ, the largest is given. An NQR line leaves out the hyperfine field of that order, which would split it.", "The remaining notes are on the crystal's structure and ground state.", "r²SCAN can give a metal moments that are too large, or that the real one lacks, and can choose the wrong order."], "caution": "Some of these results are doubtful; see the notes after them.", "structure": {"cell": {"a": 14.237, "b": 3.964, "c": 6.804, "beta": 116.13}, "sites": [["Cr", "2a", 0, 0, 0], ["V", "4i", 0.2592, 0, 0.3004], ["Te", "4i", 0.1125, 0, 0.4522], ["Te", "4i", 0.3618, 0, 0.0187]], "relaxed_in": "r²SCAN", "starting_structure": "a calculated one from the Materials Project"}, "values": {"sites": {"Cr": {"Vzz_1e21_V_per_m2": -1.7, "asymmetry": 0.05, "isotope": "53Cr", "quadrupole_coupling_size_MHz": 6.16, "highest_NQR_line_MHz": 3.08}, "V": {"Vzz_1e21_V_per_m2": 1.45, "asymmetry": 0.1, "Vzz_axis": "towards a neighbouring Te", "isotope": "51V", "quadrupole_coupling_size_MHz": 1.82, "highest_NQR_line_MHz": 0.391}, "Te1": {"Vzz_1e21_V_per_m2": 8.73, "asymmetry": 0.03}, "Te2": {"Vzz_1e21_V_per_m2": -10.5, "asymmetry": 0.04}}}, "ground_state": {"method": "r²SCAN", "program": "dft", "energy_above_hull_meV_per_atom": 18, "magnetic_order": "ferromagnetic"}, "notes_on_the_results": {"notes": ["By Löwdin's projections, V's d orbitals hold 3.84 electrons, and dxy + dx²−y² − (dxz + dyz)/2 − dz² is +0.11, with z along the axis of Vzz. These counts move charge from anions to cations, so they compare only between sites with like neighbours, and to about 0.03 electron. A positive imbalance makes Vzz more positive, but uneven p orbitals, which aren't counted, often outweigh it.", "At Cr, Te1 and Te2, a coarser mesh of k-points may change the gradient by up to a quarter, or by 0.04 × 10²¹ V/m² where it is small.", "The remaining notes are on the crystal's structure and ground state.", "Another structure of this formula, one from the Materials Project in space group Cm, lies 16 meV per atom below the crystal."]}, "run_times": {"this_property": ["r²SCAN single point with electric field gradients, 2 runs (7 atoms, spin-polarised): 57 s (1,152 k-points) and 3.7 min (2,916 k-points) on 16 vCPUs.", "r²SCAN single point (7 atoms, 512 k-points, spin-polarised): 50 s on 16 vCPUs (Intel Xeon).", "Together these used 88 vCPU-minutes."]}}